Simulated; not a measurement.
{"formula": "Rh2Pt8Sb", "space_group": "C2/m", "property": "Mössbauer parameters", "of": {"nucleus": "121Sb"}, "method": {"name": "r²SCAN", "program": "dft", "known_error": "In our tests its isomer shifts missed 16 measured ones by 0.5 mm/s on average, and its quadrupole couplings missed 83 measured ones of various elements, three of them Sb's, by 10% in the median."}, "notes": ["The parameters are for atoms at rest. Velocities are for the γ ray of 37.13 keV. The coupling is eQVzz, for the ground level's tabulated quadrupole moment Q of −543 mb (Stone, IAEA, INDC(NDS)-0833, 2021).", "The hyperfine field rests on the calculated magnetic order, leaves out its orbital and dipolar parts, and isn't given as a value. At Sb in Pd₂MnSb it was 15% too large (Phys. Rev. C 13, OSTI 7362589).", "The isomer shift is against InSb, from the density at the nucleus by a straight line that is fitted to the measured shifts of 16 sites. In our tests that line put InSb itself at +0.47 mm/s, and not at zero. How well it ranks similar crystals hasn't been tested.", "Spin–orbit coupling is left out, which can move the gradients at and beside Pt and Sb. In our tests it moved some heavy elements' by next to nothing, and Bi's in Bi₂Se₃ by over half.", "The gradients are those of the magnetic state, whose order, uneven filling of the orbitals or slight distortion can give a site a gradient or an asymmetry that the structure's symmetry forbids.", "The remaining notes are on the crystal's structure and ground state.", "The magnetic orders were compared without spin–orbit coupling, which is strong on Rh, and can change which is lowest.", "r²SCAN can give a metal moments that are too large, or that the real one lacks, and can choose the wrong order."], "values": {"sites": {"Sb": {"isomer_shift_mm_per_s": 2.08, "quadrupole_coupling_mm_per_s": 0.85, "Vzz_1e21_V_per_m2": -1.94, "asymmetry": 0.22, "Vzz_axis": "at 28° to its shortest bond (to Pt)", "contact_hyperfine_field_T": null}}}, "structure": {"cell": {"a": 14.262, "b": 3.957, "c": 6.259, "beta": 105.09}, "sites": [["Rh", "4i", 0.2748, 0, 0.3675], ["Pt", "4i", 0.0944, 0, 0.4545], ["Pt", "4i", 0.1835, 0, 0.9147], ["Pt", "4i", 0.3604, 0, 0.8093], ["Pt", "4i", 0.4524, 0, 0.2743], ["Sb", "2a", 0, 0, 0]], "relaxed_in": "r²SCAN", "starting_structure": "a calculated one from the Alexandria database"}, "ground_state": {"method": "r²SCAN", "program": "dft", "energy_above_hull_meV_per_atom": 60, "magnetic_order": "ferromagnetic"}, "notes_on_the_results": {"notes": ["At Sb the calculation gives a contact hyperfine field of +17.1 T, counted as positive along the crystal's net spin moment.", "By Löwdin's projections, Sb's valence shell holds 1.59 s and 3.18 p electrons, of which the p orbital along the axis of Vzz holds 1.07 electrons, and the two across it 1.05 each on average. These counts move charge from anions to cations, so they compare only between sites with like neighbours, and to about 0.03 electron. In our tests an imbalance of under 0.2 electron followed the gradient poorly. In a few test crystals an s electron was worth about −19 mm/s of shift, and a p electron +1."]}, "run_times": {"this_property": ["r²SCAN single point with electric field gradients, 2 runs (11 atoms, spin-polarised): 1.8 min (600 k-points) and 5.0 min (1,250 k-points) on 16 vCPUs (Intel Xeon).", "r²SCAN single point (11 atoms, 588 k-points, spin-polarised): 2.2 min on 16 vCPUs (Intel Xeon).", "Together these used 2.4 vCPU-hours."]}}